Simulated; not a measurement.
{"formula": "Al7C3N3", "space_group": "P6_3mc", "property": "relaxed structure and formation energy", "method": {"name": "r²SCAN", "program": "dft", "known_error": "On compounds other than oxides and halides in our tests, it missed measured formation enthalpies by 0.06 eV per atom and volumes by 1.6% on average. Its competing phases and elements may have used any of our builds. Put on one zero, their energies agreed within 0.13 meV per atom in nine of ten, but about one magnetic run in fifty ended in another state."}, "notes": ["The hull is built from a list of measured and predicted phases of these elements, in the same method. Most of those were relaxed by a learned potential and then loosely by DFT, which in a few left the potential's cell as it was.", "The states at the Fermi level are averaged over about 0.1 eV.", "A label such as Al1 counts that element's sites, in the structure's order.", "The formation energy is relative to fcc Al, graphite and N₂ molecules.", "Our list of phases has no other structure of this formula, so none was compared."], "values": {"formation_energy_eV_per_atom": -0.761, "energy_above_hull_meV_per_atom": 110, "cohesive_energy_eV_per_atom": 5.56, "band_gap_eV": 0.0, "states_at_fermi_level_per_eV_per_atom": 0.1, "unenhanced_sommerfeld_coefficient_mJ_per_K2_per_mol_of_atoms": 0.23, "density_g_per_cm3": 3.08, "volume_Å3_per_atom": 11.09, "magnetic_order": "none", "dimensions_of_bonding": 3, "is_polar": true, "nearest_neighbours_Å": {"Al–N": 1.81, "Al–C": 1.9}, "neighbours": {"Al1 and Al5": "1 C at 1.91 to 1.94 Å and 3 N at 1.98 to 2.00 Å [AlCN₃ tetrahedron]", "Al2 and Al4": "4 C (3 at 1.90 to 1.91 and 1 at 2.18 to 2.23 Å) and 3 Al at 2.62 Å [AlC₄ tetrahedron, uneven bonds, angles 100 to 117°]", "Al3": "4 N (1 at 1.84 and 3 at 1.98 Å) [AlN₄ tetrahedron]", "Al6 and Al7": "1 N at 1.81 to 1.84 Å, 3 C at 2.10 to 2.12 Å and 3 Al at 2.71 Å [AlNC₃ tetrahedron, angles 99 to 118°]", "C1": "5 Al (4 at 1.91 and 1 at 2.23 Å)", "C2": "6 Al (3 at 2.10 and 3 at 2.12 Å)", "C3": "5 Al (3 at 1.90, 1 at 1.94 and 1 at 2.18 Å)", "N1, N2 and N3": "4 Al at 1.81 to 2.00 Å"}, "lowest_mixture_of_other_formulas": [{"formula": "Al4C3", "space_group": "R-3m", "share_of_atoms": 0.538, "formation_energy_eV_per_atom": -0.22, "structure_is_from": "the Materials Project"}, {"formula": "AlN", "space_group": "P6_3mc", "share_of_atoms": 0.462, "formation_energy_eV_per_atom": -1.631, "structure_is_from": "the Materials Project"}], "energy_above_that_mixture_meV_per_atom": 110}, "measured": ["Measured at an unlisted temperature: a = 3.226 Å and c = 31.700 Å (Jeffrey and Wu, Acta Crystallographica 20, 538, 1966; COD 2310416). The relaxed volume is 0.9% larger. In the measured cell, the relaxed fractional coordinates put every atom within 0.20 Å of its measured place. One Al atom's nearest N in the measured crystal lies at 2.03 Å, and in the relaxed one those two lie 1.84 Å apart. One Al atom's nearest C in the measured crystal lies at 2.05 Å, and in the relaxed one those two lie 1.91 Å apart. Either the calculation or the measurement may be at fault, since published coordinates are often much less sure than the cell.", "Measured: density 3.046 g/cm³.", "Measured: density 3.102 g/cm³ (X-ray density, X-ray diffraction).", "Measured: volume 10.99 Å³/atom (diffraction)."], "structure": {"cell": {"a": 3.232, "c": 31.858}, "sites": [["Al", "2a", 0, 0, 0], ["Al", "2a", 0, 0, 0.1302], ["Al", "2a", 0, 0, 0.2807], ["Al", "2b", "1/3", "2/3", 0.0726], ["Al", "2b", "1/3", "2/3", 0.2019], ["Al", "2b", "1/3", "2/3", 0.3589], ["Al", "2b", "1/3", "2/3", 0.9206], ["C", "2a", 0, 0, 0.0601], ["C", "2a", 0, 0, 0.3888], ["C", "2b", "1/3", "2/3", 0.1409], ["N", "2a", 0, 0, 0.2231], ["N", "2b", "1/3", "2/3", 0.3012], ["N", "2b", "1/3", "2/3", 0.9773]], "relaxed_in": "r²SCAN", "before_relaxation": {"source": "a measured one from the Crystallography Open Database", "space_group": "P6_3mc", "cell": {"a": 3.226, "c": 31.7}, "sites": [["Al", "2a", 0, 0, 0], ["Al", "2a", 0, 0, 0.13], ["Al", "2a", 0, 0, 0.283], ["Al", "2b", "1/3", "2/3", 0.0749], ["Al", "2b", "1/3", "2/3", 0.2071], ["Al", "2b", "1/3", "2/3", 0.3616], ["Al", "2b", "1/3", "2/3", 0.9256], ["C", "2a", 0, 0, 0.0648], ["C", "2a", 0, 0, 0.3906], ["C", "2b", "1/3", "2/3", 0.1467], ["N", "2a", 0, 0, 0.2229], ["N", "2b", "1/3", "2/3", 0.2976], ["N", "2b", "1/3", "2/3", 0.9846]]}}, "notes_on_the_results": {"notes": ["DFT reaches this structure both by itself and after a learned potential has taken the relaxation's first steps. No distortion of lower symmetry was looked for, except any that an order of spins or orbitals brings, so the crystal may be unstable against one.", "Through its 0 to 4 C and 0 to 4 N, each Al shares edges with 0 to 3 Al, and corners with 10 to 13 Al (Al–C/N–Al 99 to 180°).", "The relaxed crystal is itself among the listed phases, one from the Materials Project, and the Materials Project or the COD lists a sample in its space group.", "No moments survive from a start with parallel spins."]}, "run_times": {"relaxation_and_ground_state": ["r²SCAN single point, 5 runs (26 atoms): from 12 s (242 k-points, light settings) to 52 s (450 k-points) on 4 vCPUs, summing to 2.5 min.", "r²SCAN relaxation (26 atoms, 288 k-points, 5 steps): 30 s on 16 vCPUs (Intel Xeon).", "r²SCAN relaxation (26 atoms, 81 k-points, 7 steps): 16 s on 4 vCPUs (AMD EPYC 9R45).", "r²SCAN single point with band energies (26 atoms, 288 k-points, bands at 106 k-points): 4 s on one H100 GPU.", "Together these used 19 vCPU-minutes and 4 s of an H100."]}}